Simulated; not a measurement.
{"formula": "Ca3Pt5Ga6", "space_group": "Pmmn", "property": "electric field gradients and quadrupole couplings", "method": {"name": "r²SCAN", "program": "dft", "known_error": "These runs use's own PAW data, which differ from the ground state's."}, "notes": ["The gradients are for atoms at rest. Vzz is the tensor's principal value of largest size. A coupling is the size of eQVzz/h, for the isotope's tabulated quadrupole moment Q (Stone, IAEA, INDC(NDS)-0833, 2021). A site's number counts its element's sites in the structure's order.", "Spin–orbit coupling is left out, which can move the gradients at and beside Pt. In our tests it moved some heavy elements' by next to nothing, and Bi's in Bi₂Se₃ by over half."], "caution": "Some of these results are doubtful; see the notes after them.", "values": {"sites": {"Ca1": {"Vzz_1e21_V_per_m2": -1.42, "asymmetry": 0.49, "isotope": "43Ca", "quadrupole_coupling_size_MHz": 1.4, "highest_NQR_line_MHz": 0.292}, "Ca2": {"Vzz_1e21_V_per_m2": 2.6, "asymmetry": 0.32, "isotope": "43Ca", "quadrupole_coupling_size_MHz": 2.57, "highest_NQR_line_MHz": 0.545}, "Pt1": {"Vzz_1e21_V_per_m2": -9.25, "asymmetry": 0.48, "Vzz_axis": "along c"}, "Pt2": {"Vzz_1e21_V_per_m2": 20.1, "asymmetry": 0.1, "Vzz_axis": "at 76° to its shortest bond (to Ga)"}, "Pt3": {"Vzz_1e21_V_per_m2": -15.6, "asymmetry": 0.41, "Vzz_axis": "at 60° to its shortest bond (to Ga)"}, "Ga1": {"Vzz_1e21_V_per_m2": 9.44, "asymmetry": 0.59, "isotope": "69Ga", "quadrupole_coupling_size_MHz": 39.0, "highest_NQR_line_MHz": 20.6}, "Ga2": {"Vzz_1e21_V_per_m2": 2.18, "asymmetry": 0.9, "isotope": "69Ga", "quadrupole_coupling_size_MHz": 9.01, "highest_NQR_line_MHz": 5.07}, "Ga3": {"Vzz_1e21_V_per_m2": 3.52, "asymmetry": 0.81, "isotope": "69Ga", "quadrupole_coupling_size_MHz": 14.5, "highest_NQR_line_MHz": 8.04}, "Ga4": {"Vzz_1e21_V_per_m2": 3.51, "asymmetry": 0.41, "isotope": "69Ga", "quadrupole_coupling_size_MHz": 14.5, "highest_NQR_line_MHz": 7.46}}}, "structure": {"origin_choice": 2, "cell": {"a": 4.237, "b": 12.819, "c": 9.356}, "sites": [["Ca", "2a", 0.25, 0.25, 0.2412], ["Ca", "4e", 0.25, 0.5543, 0.249], ["Pt", "2a", 0.25, 0.25, 0.7002], ["Pt", "4e", 0.25, 0.134, 0.9646], ["Pt", "4e", 0.25, 0.591, 0.6298], ["Ga", "2b", 0.25, 0.75, 0.08], ["Ga", "2b", 0.25, 0.75, 0.4637], ["Ga", "4e", 0.25, 0.0967, 0.5194], ["Ga", "4e", 0.25, 0.5675, 0.9077]], "relaxed_in": "r²SCAN", "starting_structure": "a calculated one from the Alexandria database"}, "ground_state": {"method": "r²SCAN", "program": "dft", "energy_above_hull_meV_per_atom": 20, "magnetic_order": "none"}, "notes_on_the_results": {"notes": ["At Pt1, a coarser mesh of k-points changes the gradient by 6%.", "By Löwdin's projections in the DFT code, Pt1's d orbitals hold 9.02 electrons, and dxy + dx²−y² − (dxz + dyz)/2 − dz² is +0.04, with z along the axis of Vzz; Pt2's d orbitals hold 9.05 electrons, and dxy + dx²−y² − (dxz + dyz)/2 − dz² is −0.11, with z along the axis of Vzz; Pt3's d orbitals hold 9.04 electrons, and dxy + dx²−y² − (dxz + dyz)/2 − dz² is +0.03, with z along the axis of Vzz. These counts move charge from anions to cations, so they compare only between sites with like neighbours, and to about 0.03 electron. A positive imbalance makes Vzz more positive, but uneven p orbitals, which aren't counted, often outweigh it.", "The gradient at Pt1, Pt2 and Pt3 is what is left of large parts that cancel.", "At Ca1, Ca2, Ga1, Ga2, Ga3 and Ga4, a coarser mesh of k-points may change the gradient by up to a quarter, or by 0.04 × 10²¹ V/m² where it is small.", "We haven't compared a gradient at Pt1, Pt2 and Pt3 with measurement, so the known error doesn't cover it.", "Where the asymmetry is near 1, Vzz's sign and axis say little."]}, "run_times": {"this_property": ["r²SCAN single point with electric field gradients (28 atoms, 192 k-points): 76 s on 4 vCPUs (Intel Xeon).", "r²SCAN single point with electric field gradients on a coarser k-mesh as a check (28 atoms, 120 k-points): 2.4 min on 4 vCPUs (Intel Xeon).", "r²SCAN single point (28 atoms, 192 k-points): 50 s on 16 vCPUs (Intel Xeon).", "Together these used 28 vCPU-minutes."]}}